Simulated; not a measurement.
{"step": "MoI* → Mo* + I*", "face": "β-Mo₂N(001)", "about": "Part of a network of reactions for the thermal atomic layer deposition of Mo2N on itself. The slab was cut from the crystal at rev-vdW-DF2's lattice (a = 4.244, c = 7.987 Å), and is 10.3 Å thick, with its lowest 67% of atoms held and Mo and N outermost. In rev-vdW-DF2 it had the lowest surface energy of 12 endings with the film's own formula, of 8 low-index faces that aren't polar, each in its smallest cell. In rev-vdW-DF2's tests of this slab with Cl, CO and an adatom, a finer k-mesh than the energies' moved an energy of adsorption by up to 0.03 eV (1.3%), a wider cell (where the site was the same) by 0.01 eV (0.4%), and more held layers by 0.01 eV (0.6%), where the percentages are of those energies' mean size. In rev-vdW-DF2 3.5% of the bulk crystal's phonon modes are imaginary, down to 125i cm⁻¹, so it may distort, though this slab didn't. By that functional's static energies this ending would take up more N wherever the film is stable, so a lone fragment here binds to a face that would probably be partly covered. Vibrations are taken on a rigid slab, so by the reduced mass the stretch of a bond to one of its N, other than H's, can be a quarter or more too low. The film is taken to be this form of the crystal, though it may grow in another, or be amorphous.", "method": "Plane-wave PAW DFT in our DFT code. rev-vdW-DF2 made the structures and vibrations, from starts that learned potentials proposed, and r²SCAN+rVV10, optB88-vdW and RPBE are single points on those structures. optB88-vdW is close kin to rev-vdW-DF2, so their agreement shows little, and RPBE has no dispersion, so it binds large fragments too weakly. A star marks what is adsorbed. Each fragment is alone in its cell on a clean face, where a film that grows is crowded and rough. Energies are electronic, with no zero-point energy unless they say so. The slab is Mo72N36, with its lowest 72 atoms held, in a cell of 1.08 nm² by 25 Å, with a dipole correction. Its k-mesh is 2×2 shifted for structures and 3×3 shifted for energies, which are extrapolated from a Gaussian smearing of 0.2 eV. Each energy had a search for lower electronic states. rev-vdW-DF2's also tested for a magnet, and the other methods have spin only where it found one. Wavenumbers are with the slab held still, so by the reduced mass the stretch of a bond to one of its atoms is too low, by up to about half where that atom is much the lighter. Reactants and products are each at their lowest found, and apart, from runs that aren't among those timed here. Atoms count as bonded within 1.22 times the sum of their covalent radii plus 0.1 Å, and hollows of different stacking aren't told apart.", "search": "The learned potential PET-MAD began 18 scans and 40 guesses with the bonds half made, and refined the lowest, which it also tried at 24 other places. Another learned potential climbed from 32 copies of the lowest tops. DFT tried 3 of the lowest paths, and a lower one may exist. Moves between sites and conformers are taken to be faster than the step. One calculator jumped between all these structures, which is the likely cause of any warning on its trajectory's energy.", "known_errors": ["Against 15 barriers of small molecules on Ru, Rh, Ir and NiAl, derived from measurements (three are those of functionals that match molecular beams, one of them RPBE), the mean absolute error was 0.41 eV (46% of the mean size) in rev-vdW-DF2, 0.50 (55%) in r²SCAN+rVV10, 0.35 (39%) in optB88-vdW and 0.16 (18%) in RPBE. On average rev-vdW-DF2 put the 7 from the gas 0.56 eV (77%) too low, the 5 splittings on the surface 0.29 eV (31%) too low and the 3 recombinations 0.28 eV (22%) too high. In rev-vdW-DF2, 29 differences between them of over 0.2 eV (0.87 on average) were 58% off, and 86% had the right sign. So rev-vdW-DF2 missed our pass mark (0.2 eV and 25%, with differences under 50% off and 85% right in sign). RPBE met it. Trends between faces are barely tested. No measured case had a halogen, a precursor or a large ligand, or was on Mo or a silicide.", "In all 26 whole reactions that were checked against tabulated enthalpies (of metal halides, carbonyls and RuO₄), all four methods put the way from the gaseous precursor to the film too far uphill, by a mean 1.6 to 1.9 eV a molecule (47% to 57% of the mean size). Their spread doesn't show this error, and how it's shared among the steps is unknown.", "A random 162 steps were searched again on PET-MAD alone, about three times as hard and from another seed. In rev-vdW-DF2 its top was over 0.1 eV lower (about 14% of a typical barrier) in 24, and that much higher in 11. Only 10 of the lower ones were converged saddles that lead to the products, and those were at most 0.5 eV lower.", "As a test of the program alone, VASP made r²SCAN+rVV10 single points on the same structures for 1099 steps of smaller fragments without spin. Its barriers differed from our DFT code's by a mean 0.004 eV (0.6% of their mean size), and by at most 0.03."], "outcome": "The top is a saddle that was converged on DFT's forces, with a negative curvature along its mode. DFT relaxations from its two sides gave the structures before and after it. Those could stop at 0.05 eV/Å, so either may be a shelf and no true minimum.", "top_above_the_reactants_eV": {"rev-vdW-DF2": 0.15, "r²SCAN+rVV10": 0.17, "optB88-vdW": 0.14, "RPBE": 0.1, "range": "0.07 eV, 50% of their mean size (0.03 eV without RPBE)"}, "reaction_energy_eV": {"rev-vdW-DF2": -0.14, "r²SCAN+rVV10": 0.02, "optB88-vdW": -0.1, "RPBE": -0.03, "range": "0.16 eV, of values near zero (0.16 eV without RPBE)", "signs": "too near zero to tell"}, "rates": {"about": "By transition-state theory, at kT/h over the highest in free energy of the top and the two sides, with no tunnelling, diffusion or count of equivalent paths. Where two fragments meet, a constant is per site, and is to be multiplied by both coverages. The adsorbate's atoms vibrate harmonically on a rigid slab, with imaginary modes and those under 50 cm⁻¹ raised to that, which understates the entropy of what is loosely bound.", "°C": [200, 300, 400], "forward": {"rev-vdW-DF2_zero_point_change_to_the_top_eV": -0.01, "rev-vdW-DF2_prefactor_over_the_top_at_300_°C_per_s": "3.0e+12", "log10_rate_constant_per_s": {"rev-vdW-DF2": [11.0, 11.3, 11.5], "r²SCAN+rVV10": [10.8, 11.1, 11.3], "optB88-vdW": [11.1, 11.4, 11.5], "RPBE": [11.5, 11.7, 11.8], "range": [0.7, 0.6, 0.5], "range_without_RPBE": [0.3, 0.3, 0.2]}}, "backward": {"rev-vdW-DF2_zero_point_change_to_the_top_eV": 0.0, "rev-vdW-DF2_prefactor_over_the_top_at_300_°C_per_s": "8.5e+11", "log10_rate_constant_per_s": {"rev-vdW-DF2": [8.9, 9.4, 9.8], "r²SCAN+rVV10": [10.4, 10.6, 10.8], "optB88-vdW": [9.4, 9.8, 10.1], "RPBE": [10.5, 10.8, 11.0], "range": [1.6, 1.4, 1.2], "range_without_RPBE": [1.5, 1.2, 1.0]}}}, "in_rev-vdW-DF2": {"apart": {"MoI*": "Mo to 3 Mo and 1 N; I to 2 Mo", "Mo*": "Mo to 5 Mo", "I*": "I to 4 Mo"}, "along_the_path": {"before": {"eV_against_the_top_on_the_structures_mesh": -0.09, "parting_Mo1–I2_Å": 2.79, "bonded": "Mo to 5 Mo; I to 1 Mo"}, "top": {"eV_against_the_top_on_the_structures_mesh": 0.0, "parting_Mo1–I2_Å": 3.2, "bonded": "Mo to 5 Mo; I to 2 Mo"}, "after": {"eV_against_the_top_on_the_structures_mesh": -0.23, "parting_Mo1–I2_Å": 4.29, "bonded": "Mo to 4 Mo; I to 4 Mo"}}, "at_the_top": {"bonds_to_the_slab_Å": {"Mo1–Mo(s)": [2.3, 2.58, 2.69, 2.85, 3.43], "I2–Mo(s)": [2.8, 3.28]}, "own_bonds_Å": {"Mo1–I2": 3.2}, "bader_charge_e": -0.36, "bader_charges_e": {"Mo1": 0.1, "I2": -0.45}, "work_function_eV": {"clean": 4.15, "with_it": 4.14}, "d_band_centre_of_the_bonded_atoms_when_clean_eV": -0.32, "largest_move_of_a_slab_atom_Å": 0.25, "wavenumbers_cm-1": "33i 40 95 109 116 194", "structure_Å": "Mo1 0.00 0.00 1.32; I2 -2.04 2.26 2.32; Mo(s) -0.17 -0.33 -2.09; Mo(s) -1.59 -1.76 -0.25; Mo(s) 1.32 1.14 -0.18; Mo(s) -1.70 1.15 -0.23; Mo(s) 1.29 -1.79 -0.22; Mo(s) -1.64 4.16 -0.32"}}, "run_times": ["a search for a fragment's poses with the learned potential PET-MAD (110 atoms): 255 s on 16 vCPUs (Intel Xeon).", "a search for a step's saddles with the learned potential PET-MAD (110 atoms): 618 s on 16 vCPUs (AMD EPYC).", "rev-vdW-DF2 search for a saddle and its ends in our DFT code, with the learned potential PET-MAD choosing the steps, 2 runs (110 atoms): 1,544 to 1,736 s each on 16 vCPUs (Intel Xeon).", "rev-vdW-DF2 relaxation of a slab in our DFT code (108 atoms): 56 s on 16 vCPUs (AMD EPYC).", "rev-vdW-DF2 single point on a slab in our DFT code, with a search for lower electronic states, 3 runs (108 to 110 atoms): 35 to 473 s each on 16 vCPUs (AMD EPYC, Intel Xeon).", "r²SCAN+rVV10 single point on a slab in our DFT code, with a search for lower electronic states, 2 runs (108 to 110 atoms): 232 to 332 s each on 16 vCPUs (AMD EPYC, Intel Xeon).", "optB88-vdW single point on a slab in our DFT code, with a search for lower electronic states, 2 runs (108 to 110 atoms): 247 to 254 s each on 16 vCPUs (Intel Xeon).", "RPBE single point on a slab in our DFT code, with a search for lower electronic states, 2 runs (108 to 110 atoms): 121 to 180 s each on 16 vCPUs (Intel Xeon).", "searches for saddles and their ends with a learned potential, and not DFT (110 atoms): 36 s on one shared H100.", "rev-vdW-DF2 force constants of an adsorbate by finite differences in our DFT code (110 atoms): 232 s on 16 vCPUs (AMD EPYC)."]}